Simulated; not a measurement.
{"formula": "Li2Ti6O13", "space_group": "C2/m", "property": "point defect", "of": {"defect": "interstitial H"}, "method": {"name": "HSE06 supercell at one k-point, with the atoms held where r²SCAN left them after a search in PBEsol, and corrected for its size", "program": "VASP 6.6.1, with our DFT code for the band gap and the permittivities, and pydefect 0.10.1 for the correction"}, "notes": ["Charges from +1 to −1 were calculated, in a supercell of 63 atoms whose images lie 9.5 Å apart. There, at one mean-value k-point, away from Γ, VASP relaxed eleven defect structures with PBEsol, and then, with r²SCAN, the best at each charge that the defect held. A relaxation stops, often at its first step in the second functional, once it is predicted to gain under 4 meV more in the first or 8 meV in the second, and that gain is counted. One that runs out of steps may have up to 50 meV left. The size correction (after Kumagai and Oba) uses a static permittivity of 15 to 43 by axis.", "Only its likeliest places were calculated, so a lower one may have been missed. Only the nearest neighbours are listed, so longer bonds may be left out.", "In such a compound of Ti, HSE06's gap may be too wide as well as too narrow, and the levels' depths err with it.", "The remaining notes are on the crystal's structure and ground state.", "In a wide-gap oxide of Ti, V, Nb, Ta, Mo or W, the gap in r²SCAN is typically 0 to 15% below the measured edge of absorption, by our tests."], "values": {"host_band_gap_eV": 4.63, "stable_charges": [1, 0], "transition_levels": [{"charges": "+1/0", "above_valence_band_eV": 3.96, "below_conduction_band_eV": 0.67}]}, "structure": {"cell": {"a": 15.377, "b": 3.743, "c": 9.163, "beta": 99.5}, "sites": [["Li", "4i", 0.049, 0, 0.7527], ["Ti", "4i", 0.115, 0, 0.0939], ["Ti", "4i", 0.167, 0, 0.4354], ["Ti", "4i", 0.2295, 0, 0.7711], ["O", "2a", 0, 0, 0], ["O", "4i", 0.0736, 0, 0.2879], ["O", "4i", 0.1292, 0, 0.6129], ["O", "4i", 0.1584, 0, 0.9049], ["O", "4i", 0.2389, 0, 0.2432], ["O", "4i", 0.2958, 0, 0.5725], ["O", "4i", 0.3531, 0, 0.8878]], "relaxed_in": "r²SCAN", "starting_structure": "a measured one from the Crystallography Open Database"}, "ground_state": {"method": "r²SCAN", "program": "our DFT code", "energy_above_hull_meV_per_atom": 27, "magnetic_order": "none"}, "notes_on_the_results": {"notes": ["VASP then ran HSE06 on three of the defect's structures and on the perfect cell, with the atoms held. Those are the states that were stable in r²SCAN or might become so, and the hybrid hasn't tested any other charge. The valence-band top is the perfect cell's highest level, moved by r²SCAN's step from its k-point to the true top, and the gap of 4.6 eV is HSE06's by our DFT code.", "As the Fermi level rises through the gap, the defect's charge goes from +1 to 0. (+1/0) lies 3.96 eV above the valence-band top and 0.67 eV below the conduction-band bottom. No negative state was found to be stable in the gap (though the crossing (0/−1) lies only 0.24 eV inside the conduction band).", "Counting from the valence-band top, the study from r²SCAN's energies, in the same gap, has (+1/0) at 3.92 eV; (0/−1) unsettled at 4.43 eV. That study's energy at a charge of 0 isn't plain r²SCAN's, whose self-interaction tends to spread a carrier. The trapped electron's energy is taken from its orbital, as calculated in the same structure without that carrier.", "At a charge of +1, it has 1 O at 0.98 Å. At a charge of 0, with one unpaired electron and 86% of the atoms' spin on one Ti, it has 1 O at 0.98 Å.", "With self-interaction taken out, the study in r²SCAN traps an electron 0.71 eV from the conduction-band bottom, at a charge of 0. Methods can differ by half an eV or more on such a carrier, even on one structure."], "on_the_method": {"known_error": "This sort of defect wasn't checked systematically, but donors' levels deeper than 0.1 eV were 0.3 eV from measured ones on average, and anion vacancies' 0.5 eV."}}, "run_times": {"this_property": ["Our DFT code, r²SCAN single point (21 atoms, 36 k-points): 12 s on 4 vCPUs (Intel Xeon).", "Our DFT code, HSE06 single point with band energies (21 atoms, 25 k-points, bands at 5 k-points): 92 s on 16 vCPUs (Intel Xeon).", "Our DFT code, r²SCAN single point with band energies (21 atoms, 80 k-points, bands at 4 k-points): 22 s on 4 vCPUs (Intel Xeon).", "Our DFT code, r²SCAN DFPT Γ-point phonons, permittivity and Born charges with their ground state (21 atoms, 36 k-points, further k-points of its own for the field's response): 48 s on 16 vCPUs (AMD EPYC).", "pydefect, finite-size charge corrections, 20 runs: 2 to 4 s each on 4 vCPUs (AMD EPYC), summing to 59 s.", "Its runs, timed or not, include those on the perfect crystal, and the semilocal search for the defect's structures."]}}